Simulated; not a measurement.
{"formula": "Nb3O7F", "space_group": "Pnma", "property": "Bader charges", "method": {"name": "r²SCAN, with Bader's analysis of the density", "program": "our DFT code", "known_error": "In our tests on over 100 crystals, our DFT code's and VASP's mean charges of an element differed by 0.01 e in the median, and by about 0.3 e at most, in perchlorates, where our DFT code's match a calculation with all the electrons."}, "notes": ["Sites are numbered by element in the order of the structure's list, and are given only where an element's atoms differ by 0.05 e or more.", "A Bader charge is not an oxidation state: in a salt it's usually smaller, and in an alloy it also counts how the atoms share the space.", "Our own script averages the atoms' charges, and gives any maximum of the density on a bond between two like atoms of a non-metal or metalloid to those atoms.", "The remaining notes are on the crystal's structure and ground state.", "The gap in r²SCAN is typically 20 to 30% too narrow, by our tests."], "caution": "The crystal's structure or ground state is in some doubt; see the notes after the results.", "values": {"mean_charges_e": {"Nb": 2.91, "O": -1.14, "F": -0.77}, "charges_of_unlike_sites_e": {"Nb1": 2.95, "Nb2": 2.88, "O1": -1.11, "O2": -1.07, "O3": -1.11, "O4": -1.23}, "mean_basin_volumes_Å3": {"Nb": 9.4, "O": 15.6, "F": 16.4}}, "structure": {"cell": {"a": 15.712, "b": 10.428, "c": 3.798}, "sites": [["Nb", "4c", 0.0415, 0.25, 0.0326], ["Nb", "8d", 0.1652, 0.5542, 0.0008], ["O", "4c", 0.0287, 0.25, 0.5109], ["O", "8d", 0.0616, 0.6236, 0.9957], ["O", "8d", 0.1231, 0.1134, 0.0054], ["O", "8d", 0.2026, 0.5482, 0.5018], ["F", "4c", 0.2883, 0.25, 0.5037]], "relaxed_in": "r²SCAN", "starting_structure": "a calculated one from the Alexandria database"}, "ground_state": {"method": "r²SCAN", "program": "our DFT code", "energy_above_hull_meV_per_atom": 28, "magnetic_order": "none"}, "notes_on_the_results": {"notes": ["The remaining notes are on the crystal's structure and ground state.", "Another structure of this formula, one built by analogy with a form of Np₃O₇F, in space group Cm, lies 26 meV per atom below the crystal."]}, "run_times": {"this_property": ["Our DFT code, r²SCAN single point with Bader charges (44 atoms, 60 k-points): 35 s on 16 vCPUs (Intel Xeon)."]}}